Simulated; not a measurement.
{"formula": "Sr7Ca", "space_group": "P-6m2", "property": "relaxed structure and formation energy", "method": {"name": "r²SCAN", "program": "dft", "known_error": "On alloys and other crystals with few anions or none in our tests, it missed measured formation enthalpies by 0.05 eV per atom and volumes by 1.5% on average. Its competing phases and elements may have used any of our builds. Put on one zero, their energies agreed within 0.13 meV per atom in nine of ten, but about one magnetic run in fifty ended in another state."}, "notes": ["A learned potential took the relaxation's first steps, and DFT finished it. No distortion of lower symmetry was looked for, except any that an order of spins or orbitals brings, so the crystal may be unstable against one.", "The hull is built from a list of measured and predicted phases of these elements, in the same method. Most of those were relaxed by a learned potential and then loosely by DFT, which in a few left the potential's cell as it was.", "The states at the Fermi level are averaged over about 0.1 eV.", "A label such as Sr1 counts that element's sites, in the structure's order.", "The formation energy is relative to fcc Sr (ferromagnetic in r²SCAN, unlike the real metal; the moments lower that metal by about 8 meV per Sr atom) and fcc Ca."], "caution": "Some of these results are doubtful; see the notes after them.", "structure": {"cell": {"a": 8.522, "c": 6.948}, "sites": [["Sr", "1a", 0, 0, 0], ["Sr", "3j", 0.4985, 0.5015, 0], ["Sr", "3k", 0.8335, 0.1665, 0.5], ["Ca", "1d", "1/3", "2/3", 0.5]], "relaxed_in": "r²SCAN", "before_relaxation": {"source": "a calculated one from the Alexandria database", "space_group": "P-6m2", "cell": {"a": 8.409, "c": 6.975}, "sites": [["Sr", "1a", 0, 0, 0], ["Sr", "3j", 0.4983, 0.5017, 0], ["Sr", "3k", 0.8334, 0.1666, 0.5], ["Ca", "1d", "1/3", "2/3", 0.5]]}}, "values": {"formation_energy_eV_per_atom": -0.028, "energy_above_hull_meV_per_atom": 0, "cohesive_energy_eV_per_atom": 1.86, "band_gap_eV": 0.0, "states_at_fermi_level_per_eV_per_atom": 0.48, "unenhanced_sommerfeld_coefficient_mJ_per_K2_per_mol_of_atoms": 1.14, "density_g_per_cm3": 2.48, "volume_Å3_per_atom": 54.63, "magnetic_order": "ferromagnetic", "kind_of_order_is_decided_in_this_method": true, "net_moment_μB_per_formula_unit": 0.07, "dimensions_of_bonding": 3, "is_polar": false, "nearest_neighbours_Å": {"Sr–Sr": 4.22, "Sr–Ca": 4.24}, "neighbours": {"Sr1": "12 Sr at 4.26 Å [anticuboctahedron]", "Sr2": "10 Sr (2 at 4.22, 6 at 4.26 and 2 at 4.30 Å) and 2 Ca at 4.24 Å [anticuboctahedron]", "Sr3": "10 Sr at 4.26 Å and 2 Ca at 4.26 Å [anticuboctahedron]", "Ca": "12 Sr (6 at 4.24 and 6 at 4.26 Å) [anticuboctahedron]"}, "lowest_mixture_of_other_formulas": [{"formula": "Sr", "share_of_atoms": 0.625}, {"formula": "Sr2Ca", "space_group": "P-3m1", "share_of_atoms": 0.375, "formation_energy_eV_per_atom": -0.01, "structure_is_from": "our own calculations"}], "energy_above_that_mixture_meV_per_atom": -25}, "notes_on_the_results": {"notes": ["Another structure of this formula, one from Alexandria in space group Fm-3m, lies 33 meV per atom above the crystal.", "DFT often gives a metal weak moments that the real one lacks, so this one's may not be real."]}, "run_times": {"relaxation_and_ground_state": ["The learned potential PET-MAD, first guess at the structure, which DFT may not use (8 atoms): 22 s on 4 vCPUs (AMD EPYC).", "r²SCAN single point, 9 runs (8 atoms): from 9 s (80 k-points, light settings) to 73 s (80 k-points, spin-polarised, light settings) on 4 vCPUs (AMD EPYC), summing to 6.0 min.", "r²SCAN single point (8 atoms, 80 k-points, spin-polarised, light settings): 21 s on 16 vCPUs (AMD EPYC).", "r²SCAN relaxation, 4 runs (8 atoms): from 8 s (150 k-points, 5 steps) to 39 s (150 k-points, spin-polarised, 5 steps) on 16 vCPUs (AMD EPYC), summing to 91 s.", "r²SCAN single point with band energies (8 atoms, 252 k-points, bands at 68 k-points, spin-polarised): 44 s on 16 vCPUs (AMD EPYC).", "Together these used 67 vCPU-minutes."]}}